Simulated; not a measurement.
{"formula": "C15H15O2RuS", "space_group": "P-1", "property": "band gap", "method": {"name": "HSE06, without phonons or spin–orbit coupling, but for the values that name the coupling", "program": "dft", "known_error": ""}, "notes": ["If this gap lies between the filled and the empty d levels of Ru, excitations within that shell can absorb light far below it.", "Coordinates of k are in the reciprocal axes of the conventional cell."], "structure": {"cell": {"a": 8.255, "b": 8.619, "c": 9.809, "alpha": 81.11, "beta": 74.81, "gamma": 83.4}, "sites": [["Ru", "2i", 0.0169, 0.095, 0.3724], ["H", "2i", 0.0685, 0.7402, 0.1008], ["H", "2i", 0.0598, 0.4552, 0.1378], ["H", "2i", 0.1021, 0.7182, 0.2729], ["H", "2i", 0.1035, 0.2855, 0.7478], ["H", "2i", 0.1423, 0.3797, -0.0264], ["H", "2i", 0.2075, 0.5601, 0.5973], ["H", "2i", 0.2564, 0.344, 0.1051], ["H", "2i", 0.3037, 0.9394, 0.9829], ["H", "2i", 0.3538, 0.9223, 0.1488], ["H", "2i", 0.3264, 0.1256, 0.5998], ["H", "2i", 0.3702, 0.1036, 0.0355], ["H", "2i", 0.3877, 0.0688, 0.7596], ["H", "2i", 0.4243, 0.9354, 0.6335], ["H", "2i", 0.3884, 0.5966, 0.193], ["H", "2i", 0.4614, 0.3495, 0.6159], ["C", "2i", 0.0145, 0.7702, 0.2088], ["C", "2i", 0.0116, 0.055, 0.7963], ["C", "2i", 0.0429, 0.2079, 0.1492], ["C", "2i", 0.1175, 0.0505, 0.1404], ["C", "2i", 0.114, 0.2526, 0.4242], ["C", "2i", 0.1299, 0.3547, 0.0885], ["C", "2i", 0.1356, 0.8007, 0.7848], ["C", "2i", 0.1689, 0.9181, 0.4459], ["C", "2i", 0.1676, 0.9642, 0.7509], ["C", "2i", 0.2619, 0.6677, 0.7629], ["C", "2i", 0.2959, 0.0018, 0.0737], ["C", "2i", 0.2843, 0.5565, 0.672], ["C", "2i", 0.3349, 0.0266, 0.6821], ["C", "2i", 0.4206, 0.4431, 0.6819], ["C", "2i", 0.5019, 0.4683, 0.7803], ["O", "2i", 0.1745, 0.3572, 0.4474], ["O", "2i", 0.3009, 0.8507, 0.4012], ["S", "2i", 0.4122, 0.6309, 0.861]], "relaxed_in": "r²SCAN+rVV10", "starting_structure": "a measured one from the Crystallography Open Database"}, "values": {"band_gap_eV": 3.18, "gap_type": "indirect", "valence_top_at": "zone-boundary point k = (0.5, 0.5, 0.5)", "conduction_bottom_at": "zone-boundary point k = (0.5, 0.5, 0)", "least_direct_gap_eV": 3.24, "least_direct_gap_at": "zone-boundary point k = (0.5, 0.5, 0.5)", "band_gap_with_spin_orbit_eV": 3.18}, "ground_state": {"method": "r²SCAN+rVV10", "program": "dft", "energy_above_hull_meV_per_atom": 181, "band_gap_eV": 2.42, "magnetic_order": "none"}, "notes_on_the_results": {"notes": ["Spin–orbit coupling doesn't change the gap in r²SCAN on this structure, and so is taken not to change HSE06's.", "The remaining notes are on the crystal's structure and ground state.", "Its volume ends 6% smaller than in the measured structure from which it began. The calculation leaves out thermal and zero-point expansion."]}, "run_times": {"this_property": ["HSE06 single point with band energies (68 atoms, 18 k-points, bands at 6 k-points): 23 s on 32 vCPUs (AMD EPYC).", "r²SCAN single point, 2 runs (68 atoms): 16 s (18 k-points) and 35 s (72 k-points) on 16 vCPUs (Intel Xeon).", "r²SCAN single point with band energies, 3 runs (68 atoms, 18 k-points): from 18 s (bands at 30 k-points) to 34 s (bands at 61 k-points) on 16 vCPUs, summing to 73 s.", "r²SCAN+SOC single point with band energies (68 atoms, 18 k-points, with a search for the band edges over many further k-points): 29 s on 16 vCPUs (AMD EPYC).", "Together these used 53 vCPU-minutes.", "Of these, the runs added for a study of the band edges with spin–orbit coupling (methods run: r²SCAN, r²SCAN+SOC) used 41 vCPU-minutes.", "A calculation may also rest on runs that weren't added for it."]}}